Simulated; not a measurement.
{"fragment": "SiI3OH", "formula": "SiHOI3", "face": "tetragonal WSi₂(112)", "about": "Part of a network of reactions for the thermal atomic layer deposition of WSi2 on itself. The slab was cut from the crystal at rev-vdW-DF2's lattice (a = 3.226, c = 7.858 Å), and is 8.4 Å thick, with its lowest 57% of atoms held and Si outermost. In rev-vdW-DF2 it had the lowest surface energy of 19 endings of 9 low-index faces that aren't polar, each in its smallest cell, at chemical potentials midway between those of the film's equilibria with its two neighbouring solids. In rev-vdW-DF2's tests of this slab with Cl, CO and an adatom, a finer k-mesh than the energies' moved an energy of adsorption by up to 0.005 eV (0.3%), a wider cell (where the site was the same) by 0.04 eV (2.4%), and more held layers by 0.09 eV (5.5%), where the percentages are of those energies' mean size. Its outer atoms shift off their symmetric places, in patterns that lie within 0.02 eV a cell of one another. The film is taken to be this form of the crystal, though it may grow in another, or be amorphous.", "method": "Plane-wave PAW DFT. rev-vdW-DF2 made the structures and vibrations, from starts that learned potentials proposed, and r²SCAN+rVV10, optB88-vdW and RPBE are single points on those structures. optB88-vdW is close kin to rev-vdW-DF2, so their agreement shows little, and RPBE has no dispersion, so it binds large fragments too weakly. A star marks what is adsorbed. Each fragment is alone in its cell on a clean face, where a film that grows is crowded and rough. Energies are electronic, with no zero-point energy unless they say so. The slab is W24Si60, with its lowest 48 atoms held, in a cell of 1.24 nm² by 27.5 Å, with a dipole correction. Its k-mesh is 2×2 shifted for structures and 3×3 for energies, which are extrapolated from a Gaussian smearing of 0.2 eV. Each energy had a search for lower electronic states. rev-vdW-DF2's also tested for a magnet, and the other methods have spin only where it found one. Free molecules and solids were relaxed in rev-vdW-DF2 too, in cells and meshes of their own, and each method has one cutoff for them and the slab. Atoms count as bonded within 1.22 times the sum of their covalent radii plus 0.1 Å, and hollows of different stacking aren't told apart. Wavenumbers are with the slab held still, so by the reduced mass the stretch of a bond to one of its atoms is too low, by up to about half where that atom is much the lighter.", "search": "The learned potential PET-MAD relaxed 112 starts, which were made by bringing the free molecule down onto the face, so a form that lies behind a barrier isn't among them. It then tried 96 changes to the lowest. Another learned potential relaxed 144 more starts. DFT relaxed 5 of the proposed structures.", "known_errors": ["Against 9 binding energies of H, O and small molecules on Ru, Rh and Ir, derived from measurements, the mean absolute error was 0.33 eV (29% of the mean size) in rev-vdW-DF2, 0.49 (43%) in r²SCAN+rVV10, 0.33 (29%) in optB88-vdW and 0.29 (25%) in RPBE. In rev-vdW-DF2, all of them were too strong. RPBE's error is mostly that of NH₃ and two alkanes, which it binds too weakly or not at all. In rev-vdW-DF2, 7 differences between them of over 0.2 eV (0.61 on average) were 25% off, and 100% had the right sign. So rev-vdW-DF2 missed our pass mark (0.2 eV and 25%, with differences under 50% off and 85% right in sign). Trends between faces are barely tested. No measured case had a halogen, a precursor or a large ligand, or was on Mo or a compound.", "A random 75 early fragments were searched again, about three times as hard and from another seed. In rev-vdW-DF2 that found a state over 0.1 eV lower (3% of a mean formation energy) in 6 of them, by at most 0.8 eV. The larger ones among them had had about 50 to 65 starts on PET-MAD, where later ones have 112."], "adsorption_energy_eV": {"reaction": "SiI3OH(g) → SiI3OH*", "rev-vdW-DF2": -0.82, "r²SCAN+rVV10": -0.89, "optB88-vdW": -0.91, "RPBE": 0.14, "range": "1.05 eV, 152% of their mean size (0.09 eV without RPBE)", "signs": "differ, but only by RPBE's"}, "formation_energy_eV": {"reaction": "H2O(g) + SiH4(g) + 3 HI(g) → SiI3OH* + 4 H2(g)", "rev-vdW-DF2": -3.63, "r²SCAN+rVV10": -3.85, "optB88-vdW": -3.81, "RPBE": -2.28, "range": "1.57 eV, 46% of their mean size (0.22 eV without RPBE)", "signs": "agree"}, "desorption": {"about": "Whole, by detailed balance with an ideal gas, assuming that every collision sticks with no barrier, on 15 sites a nm². It may react sooner. The adsorbate's atoms vibrate harmonically on a rigid slab, with imaginary modes and those under 50 cm⁻¹ raised to that, which understates the entropy of what is loosely bound.", "°C": [200, 300, 400], "rev-vdW-DF2_zero_point_change_on_adsorbing_eV": 0.01, "free_energy_of_adsorption_at_10_Pa_eV": {"rev-vdW-DF2": [0.6, 0.89, 1.17], "r²SCAN+rVV10": [0.53, 0.82, 1.1], "optB88-vdW": [0.52, 0.8, 1.09]}, "log10_rate_constant_per_s": {"rev-vdW-DF2": [10.0, 11.3, 12.3], "r²SCAN+rVV10": [9.2, 10.7, 11.7], "optB88-vdW": [9.1, 10.6, 11.6], "range": [0.9, 0.7, 0.7]}, "unbound_at_this_structure_or_too_weakly_bound_for_a_rate_in": ["RPBE"]}, "in_rev-vdW-DF2": {"bonded": "I to 1 Si", "bonds_to_the_slab_Å": {"I6–Si(s)": [3.0]}, "own_bonds_Å": {"O1–H2": 0.99, "O1–Si3": 1.63, "Si3–I4": 2.43, "Si3–I5": 2.46, "Si3–I6": 2.52}, "bader_charge_e": 0.03, "bader_charges_e": {"O1": -1.4, "H2": 0.56, "Si3": 2.12, "I4": -0.45, "I5": -0.43, "I6": -0.37}, "work_function_eV": {"clean": 4.63, "with_it": 4.36}, "largest_move_of_a_slab_atom_Å": 0.12, "wavenumbers_cm-1": "8 15 17 27 30 38 68 73 98 185 202 226 356 378 415 844 931 3295", "poses_and_their_eV_above_it_on_the_structures_mesh": [["I to 1 Si", 0.0], ["no bond to the slab", 0.02]], "structure_Å": "O1 0.00 0.00 2.69; H2 0.03 -0.16 1.71; Si3 1.36 -0.36 3.51; I4 0.83 -0.18 5.88; I5 2.31 -2.54 2.88; I6 3.09 1.38 2.92; Si(s) 3.02 1.23 -0.07"}, "run_times": ["a search for a fragment's poses with the learned potential PET-MAD (90 atoms): 537 s on 16 vCPUs (AMD EPYC).", "relaxations with a learned potential, and not DFT (90 atoms): 32 s on one shared H100.", "rev-vdW-DF2 relaxation of a slab, 6 runs (84 to 90 atoms): 26 to 159 s each on 16 vCPUs (AMD EPYC, Intel Xeon).", "rev-vdW-DF2 single point on a slab, with a search for lower electronic states, 4 runs (84 to 90 atoms): 15 to 298 s each on 16 vCPUs (AMD EPYC).", "r²SCAN+rVV10 single point on a slab, with a search for lower electronic states, 2 runs (84 to 90 atoms): 90 to 238 s each on 16 vCPUs (AMD EPYC, Intel Xeon).", "optB88-vdW single point on a slab, with a search for lower electronic states, 2 runs (84 to 90 atoms): 30 to 142 s each on 16 vCPUs (AMD EPYC, Intel Xeon).", "RPBE single point on a slab, with a search for lower electronic states, 2 runs (84 to 90 atoms): 38 to 39 s each on 16 vCPUs (AMD EPYC, Intel Xeon).", "rev-vdW-DF2 force constants of an adsorbate by finite differences in the DFT code (90 atoms): 404 s on 16 vCPUs (AMD EPYC)."]}